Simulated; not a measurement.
{"formula": "C10H16Cl2N2O4", "space_group": "P2_1/c", "property": "Bader charges", "method": {"name": "r²SCAN+rVV10, with Bader's analysis of the density", "program": "our DFT code", "known_error": "In our tests on over 100 crystals, our DFT code's and VASP's mean charges of an element differed by 0.01 e in the median, and by about 0.3 e at most, in perchlorates, where our DFT code's match a calculation with all the electrons."}, "notes": ["Sites are numbered by element in the order of the structure's list, and are given only where an element's atoms differ by 0.05 e or more.", "A Bader charge is not an oxidation state: in a salt it's usually smaller, and in an alloy it also counts how the atoms share the space.", "Our own script averages the atoms' charges, and gives any maximum of the density on a bond between two like atoms of a non-metal or metalloid to those atoms."], "caution": "The crystal's structure or ground state is in some doubt; see the notes after the results.", "structure": {"cell": {"a": 8.574, "b": 8.452, "c": 10.769, "beta": 123.82}, "sites": [["C", "4e", 0.0225, 0.1011, 0.4039], ["C", "4e", 0.1482, 0.5239, 0.1565], ["C", "4e", 0.1725, 0.0894, 0.5561], ["C", "4e", 0.252, 0.5906, 0.6139], ["C", "4e", 0.4145, 0.7048, 0.0582], ["H", "4e", 0.1146, 0.6407, 0.5328], ["H", "4e", 0.2413, 0.0374, 0.1193], ["H", "4e", 0.2833, 0.6499, 0.9713], ["H", "4e", 0.3093, 0.6434, 0.7232], ["H", "4e", 0.3255, 0.5788, 0.4601], ["H", "4e", 0.4668, 0.6512, 0.1663], ["H", "4e", 0.5096, 0.5707, 0.6403], ["H", "4e", 0.5183, 0.6944, 0.0302], ["O", "4e", 0.2888, 0.5394, 0.2884], ["O", "4e", 0.3225, 0.1623, 0.6152], ["N", "4e", 0.3802, 0.6249, 0.5661], ["Cl", "4e", 0.0515, 0.2283, 0.2913]], "relaxed_in": "r²SCAN+rVV10", "starting_structure": "a measured one from the Crystallography Open Database"}, "values": {"mean_charges_e": {"C": 0.48, "H": 0.18, "O": -1.21, "N": -1.15, "Cl": -0.27}, "charges_of_unlike_sites_e": {"C1": 0.01, "C2": 0.88, "C3": 0.97, "C4": 0.27, "C5": 0.26, "H1": 0.05, "H2": 0.07, "H3": 0.05, "H4": 0.08, "H5": 0.51, "H6": 0.08, "H7": 0.52, "H8": 0.09}, "mean_basin_volumes_Å3": {"C": 8.5, "H": 5.3, "O": 16.7, "N": 10.9, "Cl": 30.3}}, "ground_state": {"method": "r²SCAN+rVV10", "program": "our DFT code", "energy_above_hull_meV_per_atom": 262, "magnetic_order": "none"}, "notes_on_the_results": {"notes": ["The remaining notes are on the crystal's structure and ground state.", "Its volume ends 8% smaller and its cell's b ends 7% shorter than in the measured structure from which it began. The calculation leaves out thermal and zero-point expansion.", "In our tests on crystals of molecules, so narrow a gap in r²SCAN+rVV10 was typically 25 to 40% narrower than HSE06's, which may itself be too narrow."]}, "run_times": {"this_property": ["Our DFT code, r²SCAN+rVV10 single point with Bader charges (68 atoms, 72 k-points): 34 s on 16 vCPUs (AMD EPYC)."]}}